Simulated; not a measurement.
{"formula": "FeAgSb6", "space_group": "C2/m", "property": "plasma frequency and Fermi velocity", "method": {"name": "r²SCAN+rVV10", "program": "The DFT code and BoltzTraP2 26.3.1", "known_error": "In our tests on 28 metals, its plasma frequencies missed the measured ones by 13% in the median and were mostly too high, most of all in the magnets Fe and FeSn, at 1.7 and 2.6 times the measured."}, "notes": ["BoltzTraP2 interpolated the bands from 2858 irreducible k-points. The sums over the Fermi surface are at 300 K, without spin–orbit coupling. The plasma frequency is Drude's, unscreened. All electrons are taken to have one mean free path λ, which isn't calculated. Correlations that make electrons heavier are left out.", "These are the figures of the magnetic order that is given, and can change much with that order.", "The remaining notes are on the crystal's structure and ground state.", "r²SCAN puts the magnetic metals Cr, Fe and Co too low in energy beside many of their compounds, so one that has been made can seem unstable, most of all where that element is among its competing phases.", "r²SCAN+rVV10 can give a metal moments that are too large, or that the real one lacks, and can choose the wrong order."], "values": {"plasma_frequency_eV": 2.26, "rms_fermi_velocity_1e5_m_per_s": 4.06, "resistivity_times_mean_free_path_1e-16_ohm_m2": 42.9, "lowest_plasma_frequency_eV": 2.16, "highest_plasma_frequency_eV": 2.42, "resistivity_times_mean_free_path_along_best_axis_1e-16_ohm_m2": 36.5, "resistivity_times_mean_free_path_along_worst_axis_1e-16_ohm_m2": 47.8, "spin_polarisation_of_current_percent": 43}, "structure": {"cell": {"a": 13.175, "b": 9.257, "c": 9.393, "beta": 134.16}, "sites": [["Fe", "4e", 0.25, 0.25, 0], ["Ag", "4f", 0.25, 0.25, 0.5], ["Sb", "4i", 0.1387, 0, 0.2888], ["Sb", "4i", 0.176, 0, 0.0194], ["Sb", "8j", 0.0164, 0.3441, 0.8599], ["Sb", "8j", 0.1527, 0.1591, 0.6702]], "relaxed_in": "r²SCAN+rVV10", "starting_structure": "a calculated one from the Alexandria database"}, "ground_state": {"method": "r²SCAN+rVV10", "program": "dft", "energy_above_hull_meV_per_atom": 95, "magnetic_order": "ferromagnetic"}, "notes_on_the_results": {"notes": ["The plasma frequency is 2.42 eV at 17° from the normal to the ab plane, 2.19 along b and 2.16 at 17° from a, with a root mean square of 2.26.", "The resistivity times λ is 36.5 × 10⁻¹⁶ Ω m² at 11° from the normal to the ab plane, 46.4 along b and 47.8 at 11° from a, with a harmonic mean of 42.9.", "The mean plasma frequency is 1.91 eV for the majority spin and 1.20 eV for the minority spin, which add in squares. In these sums the two spins have 0.18 and 0.12 states per eV and atom, with root-mean-square velocities of 4.41 and 3.44 × 10⁵ m/s. With one relaxation time, the current's spin polarisation is 43%, in favour of the majority spin."]}, "run_times": {"this_property": ["r²SCAN+rVV10 single point with band energies, 14 runs (16 atoms, 6×6×6 k-mesh, spin-polarised): from 51 s (bands at 57 k-points) to 2.7 min (bands at 320 k-points) on 16 vCPUs, summing to 28 min.", "BoltzTraP2, band interpolation and Boltzmann transport, 5 runs (16 atoms, 13 bands): from 2 s (57 irreducible k-points) to 46 s (2,858 irreducible k-points) on 4 vCPUs (AMD EPYC), summing to 65 s.", "Together these used 7.5 vCPU-hours."]}}